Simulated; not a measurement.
{"formula": "K7O2ICl2", "space_group": "I4/mmm", "property": "relaxed structure and formation energy", "method": {"name": "r²SCAN+rVV10", "program": "dft"}, "notes": ["A learned potential took the relaxation's first steps, and DFT finished it. No distortion of lower symmetry was looked for, except any that an order of spins or orbitals brings, so the crystal may be unstable against one.", "The values with spin–orbit coupling rest on a further run, with no atom moved. All the others leave it out.", "The hull is built from a list of measured and predicted phases of these elements, in the same method. Most of those were relaxed by a learned potential and then loosely by DFT, which in a few left the potential's cell as it was.", "A label such as K1 counts that element's sites, in the structure's order.", "The formation energy is relative to bcc K, O₂ molecules, solid I₂ and Cl₂ molecules.", "Our list of phases has no other structure of this formula, so none was compared.", "The gap in r²SCAN+rVV10 is typically 20 to 30% too narrow, by our tests."], "values": {"formation_energy_eV_per_atom": -1.643, "energy_above_hull_meV_per_atom": 23, "cohesive_energy_eV_per_atom": 3.0, "band_gap_eV": 1.21, "gap_is_direct": true, "least_direct_gap_eV": 1.21, "density_g_per_cm3": 2.41, "volume_Å3_per_atom": 28.85, "magnetic_order": "none", "formation_energy_with_spin_orbit_eV_per_atom": -1.641, "band_gap_with_spin_orbit_eV": 1.2, "least_direct_gap_with_spin_orbit_eV": 1.2, "dimensions_of_bonding": 3, "is_polar": false, "nearest_neighbours_Å": {"K–O": 2.49, "K–Cl": 3.12, "K–I": 3.64}, "neighbours": {"K1": "2 O at 2.65 Å (180° apart) and 4 I at 3.64 Å [KO₂I₄ octahedron]", "K2": "1 O at 2.49 Å, 5 Cl (1 at 3.12 and 4 at 3.65 Å) and 4 K at 3.58 Å [KOCl₅ octahedron, uneven bonds, angles 85 to 95°]", "K3": "2 O at 2.57 Å (180° apart), 2 Cl at 3.36 Å, 8 K (2 at 3.58, 4 at 3.64 and 2 at 3.70 Å) and 2 I at 3.70 Å [KO₂Cl₂I₂ octahedron, angles 86 to 100°]", "O": "6 K (1 at 2.49, 4 at 2.57 and 1 at 2.65 Å)", "I": "12 K (4 at 3.64 and 8 at 3.70 Å)", "Cl": "9 K (1 at 3.12, 4 at 3.36 and 4 at 3.65 Å)"}, "lowest_mixture_of_other_formulas": [{"formula": "K3OI", "space_group": "Pm-3m", "share_of_atoms": 0.417, "formation_energy_eV_per_atom": -1.441, "structure_is_from": "the Materials Project"}, {"formula": "KCl", "space_group": "Fm-3m", "share_of_atoms": 0.333, "formation_energy_eV_per_atom": -2.288, "structure_is_from": "the Materials Project"}, {"formula": "K2O", "space_group": "Fm-3m", "share_of_atoms": 0.25, "formation_energy_eV_per_atom": -1.214, "structure_is_from": "the Materials Project"}], "energy_above_that_mixture_meV_per_atom": 23}, "structure": {"cell": {"a": 5.145, "c": 26.164}, "sites": [["K", "2a", 0, 0, 0], ["K", "4e", 0, 0, 0.1968], ["K", "8g", 0, 0.5, 0.1017], ["O", "4e", 0, 0, 0.1015], ["I", "2b", 0, 0, 0.5], ["Cl", "4e", 0, 0, 0.3159]], "relaxed_in": "r²SCAN+rVV10", "before_relaxation": {"source": "a calculated one from the Alexandria database", "space_group": "I4/mmm", "cell": {"a": 5.271, "c": 26.764}, "sites": [["K", "2a", 0, 0, 0], ["K", "4e", 0, 0, 0.1966], ["K", "8g", 0, 0.5, 0.1021], ["O", "4e", 0, 0, 0.1018], ["I", "2b", 0, 0, 0.5], ["Cl", "4e", 0, 0, 0.3147]]}}, "notes_on_the_results": {"notes": ["No moments survive from a start with parallel spins.", "The band gap is direct, at Γ."], "on_the_method": {"known_error": "On compounds with a large volume per atom in our tests, it missed measured formation enthalpies by 0.06 eV per atom and volumes by 1.7% on average. Its competing phases and elements may have used any of our builds. Put on one zero, their energies agreed within 0.13 meV per atom in nine of ten, but about one magnetic run in fifty ended in another state."}}, "run_times": {"relaxation_and_ground_state": ["The learned potential PET-MAD, first guess at the structure, which DFT may not use (12 atoms): 9 s on 4 vCPUs (AMD EPYC).", "r²SCAN+rVV10 single point, 3 runs (12 atoms): from 10 s (25 k-points) to 19 s (100 k-points) on 4 vCPUs (Intel Xeon), summing to 46 s.", "r²SCAN+rVV10 relaxation (12 atoms, 25 k-points, 6 steps): 21 s on 4 vCPUs (Intel Xeon).", "r²SCAN+rVV10 single point with band energies, 2 runs (12 atoms, 25 k-points): 10 s (bands at 3 k-points) and 20 s (bands at 31 k-points) on 4 vCPUs (Intel Xeon).", "r²SCAN+rVV10+SOC single point with band energies (12 atoms, 25 k-points, bands at 6 k-points): 9 s on 16 vCPUs (Intel Xeon).", "Together these used 9.5 vCPU-minutes."]}}